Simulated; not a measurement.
{"formula": "Ba3Pt2O9", "space_group": "R-3c", "property": "lattice thermal conductivity", "of": {"temperature_K": 300}, "method": {"name": "the phonons' Boltzmann equation with three-phonon, four-phonon and isotope scattering but none by electrons or spins, and wave-like tunnelling between branches, on forces from r²SCAN", "program": "The DFT code, phono3py 4.13 and FourPhonon 1.3, with our own scripts for the force constants", "known_error": "In our test on six metals, against the lattice's part in published calculations that have the electrons' scattering, three came within 15% and three were about 2 to 4 times too high, and four carbides and nitrides that we checked for their high values were 4 to 9 times too high."}, "notes": ["The crystal is taken as perfectly ordered, and any mixing of its elements on one kind of site, as in a solid solution, would usually lower the conductivity, and greatly if their masses differ widely.", "The conductivity is a mean over directions, for the perfect lattice as it is at 0 K, whether or not that survives to this temperature.", "The force constants were fitted to the forces in 50 randomly displaced supercells, without the long-range forces of Born charges, which need a gap.", "The forces are those of the ferromagnetic state that was calculated, at 0 K. Heat that the spins carry is left out, and so is their scattering of phonons. That scattering would lower the lattice's part, above all where the spins are disordered.", "In r²SCAN the crystal has no gap, or one of under 0.1 eV. Heat that electrons carry, which is most of a good metal's, is left out, and so is their scattering of phonons. In our test, InAs, InSb and black phosphorus, whose calculated gaps are under 0.1 eV, came within 13% of their measured conductivities. Cu, TiC and θ-TaN came within 15% of the lattice's part in published calculations that have that scattering, but W was 4 times as high. Al was about 2 to 3.5 times as high as published even without it. TiN, HfN, TaC and NbC, which were checked for their high values, were 4 to 9 times as high as published lattice parts.", "The strongest bonds set the cubic forces' share, which says little of a loosely held atom.", "The carriers' medians are weighted by the heat that each mode carries, and that of the free path needn't be the product of the other two. These medians follow whichever modes still carry the heat, so more scattering can raise them.", "Branches are counted from the lowest at each wavevector.", "The phonons' mesh has 225 wavevectors, and a listed mode's share of the heat is that of all its equivalent wavevectors together. The modes nearest Γ also stand for the longer waves that the mesh misses, so their shares, and those of the lowest frequencies, depend on the mesh.", "Tunnelling between branches is in the conductivity, and is left out of the shares of the heat and of the medians.", "An element's sites are numbered in the order in which the structure lists them.", "The heat capacity and the diffusivity too are the vibrations' alone.", "The supercells' electrons are smeared by 0.2 eV, which weakens any anomaly that comes from the Fermi surface.", "Wavevectors q are in the reciprocal axes of the conventional cell.", "The values leave out spin–orbit coupling.", "The remaining notes are on the crystal's structure and ground state.", "Without a U, r²SCAN can turn an insulating oxide or halide with moments into a metal.", "The magnetic orders were compared without spin–orbit coupling, which is strong on Pt, and can change which is lowest.", "r²SCAN can give a metal moments that are too large, or that the real one lacks, and can choose the wrong order."], "caution": "The crystal's structure or ground state is in some doubt; see the notes after the results.", "structure": {"cell": {"a": 10.061, "c": 13.856}, "sites": [["Ba", "18e", 0.3379, 0, 0.25], ["Pt", "12c", 0, 0, 0.1506], ["O", "18e", 0.8494, 0, 0.25], ["O", "36f", 0.0019, 0.1648, 0.4173]], "relaxed_in": "r²SCAN", "starting_structure": "a calculated one from the Alexandria database"}, "values": {"conductivity_W_per_m_K": 2.2, "conductivity_by_axis_W_per_m_K": {"a": 2.2, "b": 2.2, "c": 2.1}, "isotopically_pure_conductivity_W_per_m_K": 2.2, "conductivity_in_100_nm_grains_W_per_m_K": 1.7, "conductivity_by_axis_within_one_100_nm_grain_W_per_m_K": {"a": 1.7, "b": 1.7, "c": 1.8}, "frequency_below_which_heat_is_carried_in_100_nm_grains_cm-1": {"50%": 55, "90%": 117}, "percent_of_heat_by_the_lowest_three_branches_in_100_nm_grains": 55, "lattice_thermal_diffusivity_mm2_per_s": 0.93, "isochoric_heat_capacity_MJ_per_m3_K": 2.36, "heat_carriers": {"median_free_path_nm": 14, "median_speed_km_per_s": 2.0, "median_lifetime_ps": 7.4, "percent_of_heat_capacity_that_carries_half_the_heat": 1.2}, "frequency_below_which_heat_is_carried_cm-1": {"50%": 49, "90%": 101}, "percent_of_heat_by_frequency_cm-1": {"0 to 25": 13, "25 to 50": 38, "50 to 75": 26, "75 to 100": 13, "100 to 125": 3, "125 to 150": 1, "150 to 175": 0, "175 to 200": 1, "200 to 225": 1, "over 225": 5}, "percent_of_heat_by_branch": {"1": 14, "2": 25, "3": 23, "4": 10, "5": 2, "6": 1, "7 to 84": 25}, "modes_that_carry_the_most_heat": [{"branch": 3, "at": "q = (1/5, 0, 0)", "equivalent_wavevectors": 6, "frequency_cm-1": 33, "speed_km_per_s": 4.2, "lifetime_ps": 22, "percent_of_heat": 8.9}, {"branch": 2, "at": "q = (1/5, 0, 0)", "equivalent_wavevectors": 6, "frequency_cm-1": 19, "speed_km_per_s": 2.4, "lifetime_ps": 46, "percent_of_heat": 6.2}, {"branch": 4, "at": "q = (1/5, 1/5, 1/3)", "equivalent_wavevectors": 12, "frequency_cm-1": 60, "speed_km_per_s": 3.1, "lifetime_ps": 9.9, "percent_of_heat": 3.3}, {"branch": 3, "at": "q = (1/5, 1/5, 0)", "equivalent_wavevectors": 6, "frequency_cm-1": 55, "speed_km_per_s": 3.6, "lifetime_ps": 12, "percent_of_heat": 2.7}, {"branch": 2, "at": "q = (1/5, 0, 1/3)", "equivalent_wavevectors": 6, "frequency_cm-1": 26, "speed_km_per_s": 2.2, "lifetime_ps": 24, "percent_of_heat": 2.6}, {"branch": 2, "at": "q = (0, 1/5, 1/3)", "equivalent_wavevectors": 6, "frequency_cm-1": 27, "speed_km_per_s": 2.3, "lifetime_ps": 22, "percent_of_heat": 2.4}, {"branch": 3, "at": "q = (0, 0, 1/3)", "equivalent_wavevectors": 2, "frequency_cm-1": 32, "speed_km_per_s": 3.7, "lifetime_ps": 18, "percent_of_heat": 2.2}, {"branch": 3, "at": "q = (0, 1/5, 1/3)", "equivalent_wavevectors": 6, "frequency_cm-1": 42, "speed_km_per_s": 3.6, "lifetime_ps": 7.6, "percent_of_heat": 2.1}], "heat_capacity_weighted_anharmonic_linewidth_percent_of_frequency": 1.9, "cubic_forces_at_classical_thermal_displacements_percent_of_harmonic": 17, "four_phonon_percent_of_heat_carrying_phonons_scattering": 10, "tunnelling_percent_of_conductivity": 8}, "ground_state": {"method": "r²SCAN", "program": "dft", "energy_above_hull_meV_per_atom": 68, "magnetic_order": "ferromagnetic"}, "notes_on_the_results": {"notes": ["The conductivity would be 12% higher without four-phonon scattering, and 1% lower in the relaxation-time approximation.", "Our own correction for the longest sound waves, which phono3py's mesh samples poorly, gives 13% of the conductivity.", "The grains' walls are taken to scatter every phonon. The conductivity in grains includes 0.18 W/(m K) of tunnelling, which was calculated again with the walls' scattering added to the modes' widths. The values by axis within one grain include tunnelling.", "Tunnelling isn't calculated again for the mean values without four-phonon scattering and with one isotope of each element, but is held at 0.18 W/(m K).", "By the fitted force constants, the lowest optical mode at Γ is 64 cm⁻¹, moving the atoms mostly along c, with 60% of its kinetic energy on Pt, 25% on Ba and 15% on O; and the lowest mode of the waves that double the cell, at q = (0, 1/2, 1), is 45 cm⁻¹, moving the atoms mostly along c, with 69% of its kinetic energy on Pt and 23% on O (15% on O2). A mode can be low because its atoms are heavy, so these shares needn't show which atom is held most loosely.", "A separate calculation of its harmonic spectrum, by frozen waves, found no imaginary mode at its own wavevectors.", "The remaining notes are on the crystal's structure and ground state.", "Spin–orbit coupling takes the ground state's density of states at the Fermi level from 0.29 to 0.46 per eV per atom.", "By the formula's charges, its Pt has four 5d electrons, and in an octahedron spin–orbit coupling usually leaves such an ion with no moment (J = 0). So the real crystal may well have no moments on Pt, and no order of them. In our tests K₂OsBr₆ and Ba₂YIrO₆ kept their moments even with the coupling, though both are really non-magnetic (Warzanowski et al., doi:10.1103/PhysRevB.108.125120, 2023; and Hammerath et al., arXiv:1707.06027, 2017)."]}, "run_times": {"this_property": ["Drawing of randomly displaced supercells: 2 s on 4 vCPUs (Intel Xeon).", "r²SCAN single point, 54 runs (spin-polarised): from 70 s (84 atoms, 18 k-points) to 5.0 min (140 atoms, 12 k-points) on 16 vCPUs, summing to 2.4 h.", "phono3py and FourPhonon, phonon Boltzmann transport with three-phonon scattering and randomly sampled four-phonon processes, after a fit of force constants to given forces (28 atoms, 225 three-phonon q-points): 3.9 min on 16 vCPUs (Intel Xeon).", "Together these used 39 vCPU-hours."]}}